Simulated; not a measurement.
{"formula": "InAlSb2", "space_group": "P-4m2", "property": "self-trapping of a carrier as a small polaron", "of": {"carrier": "hole"}, "method": {"name": "r²SCAN+rVV10 supercell at one k-point, searched from several distortions in PBEsol, with the carrier's self-interaction avoided by taking its energy from an orbital of the distorted, neutral cell and its forces from a run with a twentieth of it", "program": "VASP 6.6.1, with our DFT code for the permittivities", "known_error": "In 34 cases in oxides and halides, of which only three were free holes, it agreed with measurement on whether a carrier traps itself."}, "notes": ["A starting distortion around a single atom was calculated for Sb and In, and for no other element.", "The values leave out spin–orbit coupling.", "The remaining notes are on the crystal's structure and ground state.", "Without spin–orbit coupling, a narrow gap in r²SCAN+rVV10 of a compound of Sb, Te, Hg or Tl can be too wide as well as too narrow.", "With spin–orbit coupling a gap in r²SCAN+rVV10 is usually too narrow, so it needn't be nearer the real one than the gap without."], "values": {"trapping_energy_eV": 0.0}, "structure": {"cell": {"a": 4.476, "c": 6.34}, "sites": [["In", "1a", 0, 0, 0], ["Al", "1c", 0.5, 0.5, 0.5], ["Sb", "2g", 0, 0.5, 0.2669]], "relaxed_in": "r²SCAN+rVV10", "starting_structure": "a calculated one from the Materials Project"}, "ground_state": {"method": "r²SCAN+rVV10", "program": "our DFT code", "energy_above_hull_meV_per_atom": 8, "magnetic_order": "none"}, "notes_on_the_results": {"notes": ["The supercell has 48 atoms, and its images lie 11.8 Å apart. In that cell, at one mean-value k-point, away from Γ, VASP relaxed two starting distortions with PBEsol, in which none bound the hole, and then the likeliest of them with r²SCAN+rVV10. In r²SCAN+rVV10, at that k-point, the undistorted cell's highest filled orbital is 73% on Sb and 23% on In, counting only what lies within spheres about the atoms.", "No self-trapped hole was found. From the likeliest starting structure it spread too far to count as localised in both functionals, even when the forces that it exerts on the atoms were artificially increased. So the trapping energy is given as 0. A large polaron, wider than the cell, isn't ruled out.", "The remaining notes are on the crystal's structure and ground state.", "The crystal lies 8 meV per atom above another structure of this formula, one from Alexandria in space group I-42d."]}, "run_times": {"this_property": ["Our DFT code, r²SCAN single point, 2 runs (4 atoms): 3 s (294 k-points) and 6 s (72 k-points) on 4 vCPUs.", "Our DFT code, r²SCAN single point with band energies, 2 runs (4 atoms, 72 k-points): 10 s (bands at 27 k-points) and 13 s (bands at 66 k-points) on 4 vCPUs (Intel Xeon).", "Our DFT code, r²SCAN DFPT Γ-point phonons, permittivity and Born charges with their ground state (4 atoms, 245 k-points, further k-points of its own for the field's response): 78 s on 4 vCPUs (Intel Xeon Platinum 8488C)."]}}